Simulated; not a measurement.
{"formula": "Ba2InHfO6", "space_group": "Fm-3m", "property": "optical response and colour of a metal", "method": {"name": "r²SCAN", "program": "dft", "known_error": "In our tests on 21 metals, its reflectance near 633 nm missed the measured one by 4 percentage points in the median, but by 19 to 28 in copper, TiN and AuAl₂, and in an earlier test by 38 in VN."}, "notes": ["The spectrum is that of independent particles, without local fields or spin–orbit coupling. The free electrons' damping isn't calculated, but taken as 0.1 eV. The transitions between bands are smeared by 0.1 eV, and their lifetimes, which would smooth peaks and dips, are left out.", "A reflectance is a flat surface's at normal incidence, and the colour is that of its mirror reflection in daylight. They and ε are means over polarisations. The film is free-standing and has that mean ε, and the sunlight is AM1.5G. The sphere is far smaller than the wavelength, and a value for a range is a mean over photon energy. The dip is the lowest clear local minimum from 390 to 750 nm, and its place is only rough.", "These are the figures of the magnetic order that is given, and can change much with that order. The plasma energy and colour can be far off if the moments are false.", "The lowest plasmon is taken as the first energy at which ε₁ rises through zero with an ε₂ under 2, or under 5 if that zero is sharp. The strongest peak of energy loss can lie far higher.", "The remaining notes are on the crystal's structure and ground state.", "r²SCAN can give a metal moments that are too large, or that the real one lacks, and can choose the wrong order."], "caution": "The crystal's structure or ground state is in some doubt; see the notes after the results.", "values": {"unscreened_plasma_energy_of_free_electrons_eV": 2.13, "lowest_plasmon_eV": 1.43, "interband_onset_eV": null, "width_of_clear_window_above_plasmon_eV": 4.73, "reflectance_percent": {"450 nm": 7, "550 nm": 4, "633 nm": 3, "650 nm": 2}, "permittivity_at_633_nm": {"ε1": 2.0, "ε2": 0.2}, "dip_in_reflectance": {"wavelength_nm": 700, "reflectance_percent": 0}, "interband_ε2": {"0.5 eV": 5.7, "0.75 eV": 1.8, "1 eV": 1.2, "1.25 eV": 1.2, "1.5 eV": 0.63, "2 eV": 0.23, "3 eV": 0.04, "5 eV": 0.0}, "colour_CIELAB": {"L*": 25, "a*": 3, "b*": -12, "C*": 12}, "sunlight_absorbed_by_an_opaque_piece_percent": 76, "daylight_through_a_10_nm_film_percent": 96, "absorption_of_a_small_sphere_in_water_um2_per_um3": {"400 to 700 nm": 1.2, "700 to 1350 nm": 22}, "mean_interband_ε2_from_800_to_2500_nm": 1.7}, "structure": {"cell": {"a": 8.423}, "sites": [["Ba", "8c", 0.25, 0.25, 0.25], ["In", "4a", 0, 0, 0], ["Hf", "4b", 0.5, 0.5, 0.5], ["O", "24e", 0.2547, 0, 0]], "relaxed_in": "r²SCAN", "starting_structure": "a calculated one from the Alexandria database"}, "ground_state": {"method": "r²SCAN", "program": "dft", "energy_above_hull_meV_per_atom": 67, "magnetic_order": "ferromagnetic"}, "notes_on_the_results": {"notes": ["With the transitions between bands, the lowest plasmon lies at 1.43 eV, where the mean ε₁ rises through zero and ε₂, with the free electrons' part, is 0.71.", "Up to 8 eV, the mean ε₂ of the transitions between bands has local peaks of 1.9 at 1.1 eV, 0.49 at 2.2 eV and 7.5 at 7.0 eV. It is already over 1 at 0.3 eV, the lowest energy that is looked at, so no onset is given. But it falls under 1 higher up. Counting only energies below 5 eV, it stays there longest from 1.28 eV, and that stretch ends at 6.16 eV. It stays under 1 from the plasmon up to 6.16 eV, which is a clear window of 4.73 eV.", "Between 0.5 and 5 eV, a small sphere of it in water absorbs with its most prominent peak at 0.96 eV, where its cross-section for each volume is 66 μm² per μm³ and ε is −3.4 + 1.6i. The sphere's plasmon needs ε₁ near −3.5 and a small ε₂.", "The remaining notes are on the crystal's structure and ground state.", "The crystal's carriers and moments are those of holes in its anions' p bands. A functional without exact exchange spreads such holes too far, and so can a hybrid on the same symmetric structure. A real crystal would probably trap them, on single anions or in bonds between two, and not be a magnetic metal."]}, "run_times": {"this_property": ["r²SCAN single point with independent-particle optics (10 atoms, 9×9×9 k-mesh, 109 bands, k·p interpolation between the k-points, spin-polarised): 1.9 min on 4 vCPUs (Intel Xeon)."]}}